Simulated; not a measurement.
{"formula": "ZnCO3", "space_group": "R-3c", "property": "point defect", "of": {"defect": "Li on Zn's site"}, "method": {"name": "r²SCAN supercell at one k-point, searched from several starting structures in PBEsol, corrected for its size, and set against HSE06's band edges", "program": "VASP 6.6.1, with our DFT code for the band edges and the permittivity, and pydefect 0.10.1 for the correction", "known_error": "Twenty-four acceptors' levels were 0.26 eV from measured ones on average, and mostly too deep, and localised holes were up to 0.8 eV too deep; formation energies were 0.5 eV off for Schottky and Frenkel pairs, nearly all in halides, and a like calculation of neutral oxygen vacancies was 0.8 eV off."}, "notes": ["Charges from +1 to −1 were calculated, in a supercell of 110 atoms whose images lie 10.3 Å apart. There, at one mean-value k-point, away from Γ, VASP relaxed eight defect structures with PBEsol, and then, with r²SCAN, the best at each charge that the defect held. A relaxation stops, often at its first step in the second functional, once it is predicted to gain under 4 meV more in the first or 8 meV in the second, and that gain is counted. One that runs out of steps may have up to 50 meV left. The size correction (after Kumagai and Oba) uses a static permittivity of 8.9 to 10.1 by axis.", "The remaining notes are on the crystal's structure and ground state.", "The gap in r²SCAN is typically 20 to 30% too narrow, by our tests."], "caution": "Some of these results are doubtful; see the notes after them.", "structure": {"cell": {"a": 4.65, "c": 14.959}, "sites": [["Zn", "6b", 0, 0, 0], ["C", "6a", 0, 0, 0.25], ["O", "18e", 0.2763, 0, 0.25]], "relaxed_in": "r²SCAN", "starting_structure": "a measured one from the Crystallography Open Database"}, "values": {"host_band_gap_eV": 5.83, "stable_charges": [0, -1], "further_charges_may_be_stable": true, "transition_levels": [{"charges": "0/-1", "above_valence_band_eV": 0.99, "below_conduction_band_eV": 4.84, "kind": "hole localised at the defect"}], "formation_energy_with_fermi_level_at_valence_band_top_eV": {"0": 1.41, "-1": 2.4}, "formation_energy_with_fermi_level_in_mid_gap_eV": -0.52, "growth_for_these_energies": {"favours_the_defect": "most", "chemical_potentials_from_elements_at_0_K_eV": {"Li": -3.47, "Zn": -2.67}, "in_equilibrium_with": ["O₂ gas at 1000 K and 1 bar", "solid CO₂ from the Materials Project", "solid Li₂CO₃ from the Materials Project"]}, "unpaired_electrons": {"0": 1, "-1": 0}, "capture_of_a_carrier": {"charge_before": 0, "captures": "electron", "zero_phonon_line_eV": 4.84, "relaxation_energy_eV": 1.08, "mean_phonon_energy_meV": 92, "huang_rhys_factor": 11.6, "classical_barrier_to_nonradiative_capture_eV": 3.29, "emission_peak_if_radiative_eV": 3.76, "emission_width_at_300_K_eV": 0.76}}, "ground_state": {"method": "r²SCAN", "program": "our DFT code", "energy_above_hull_meV_per_atom": 0, "magnetic_order": "none"}, "notes_on_the_results": {"notes": ["Aligned by the mean electrostatic potential, HSE06's valence-band top lies 0.97 eV below r²SCAN's, and its conduction-band bottom 0.48 eV above r²SCAN's, whose gap is 4.37 eV with the supercell's settings. Unless it is said below, a deep level stays put while those edges move, so its depth changes by that edge's shift.", "At the level (0/−1) the hole is localised on and around one O (one with 1 C, 1 Li and 1 Zn neighbours). Its energy is taken from the orbital that it empties, in the distorted cell with that orbital filled, since r²SCAN would spread it out, and moves with the valence-band top from r²SCAN to HSE06. It isn't known whether the defect can turn positive, since no starting structure put a second hole into the first one's distortion.", "At a charge of −1, it has 6 O at 2.12 to 2.15 Å, where Zn had 6 O at 2.11 Å. At a charge of 0 the defect has the localised hole. 51% of its orbital is on one O, with 33% in all on two more O nearby. The first O's bond to C, of 1.27 Å, lengthens by 0.01 Å, its bond to Zn, of 2.05 Å, lengthens by 0.18 Å, and its bond to Li, of 2.13 Å, lengthens by 0.23 Å.", "At a charge of 0 the defect can capture an electron from the conduction-band bottom, which frees 4.84 eV. The atoms then move, by 2.5 amu^½ Å in mass-weighted distance, and give 1.08 eV to phonons, so the emission peaks at 3.76 eV. Of that relaxation, 0.38 eV is the correction for the cell's size, mostly for the ions' polarisation beyond it. The motion and its forces are only those within the cell. By the forces that set off that motion, the phonons' mean energy is 92 meV, and so the Huang–Rhys factor is 12. That makes the band 0.74 eV wide at half its height in the cold, and 0.76 eV at 300 K. The two states' parabolas cross 3.3 eV up, which is the classical barrier to capture without light. Any error in HSE06's gap passes into these energies. Stiff modes rule the phonons' mean energy, so the Huang–Rhys factor is a lower bound. The electron is taken from its band's edge, though by this method it first traps itself in this crystal, by 0.59 eV, which would lower the zero-phonon line by as much. In our tests in GaN, this method's emission peaks were 0.15 to 0.9 eV too low.", "By this method a hole also traps itself in the perfect crystal, by 0.37 eV, so no more than the rest of its depth binds it to the defect.", "O₂ is taken as no richer than at 1000 K and 1 bar, and all else is at 0 K. With the Fermi level less than 3.43 eV below the conduction-band bottom its energy is below zero, so it would form until it had pushed the Fermi level back.", "Only the nearest neighbours are listed, so longer bonds may be left out. HSE06 often makes so wide a gap too narrow, by a few tenths of an eV or, in the widest, by over 2 eV, so levels may lie further from one edge or both than is given, and one just inside the true gap may be missed. The edges' error also passes into the formation energies of charged states, and of those with a shallow or localised carrier.", "The remaining notes are on the crystal's structure and ground state.", "Learned potentials relaxed some other structures of this formula and put them higher, and DFT didn't calculate them, so one may still be lower."]}, "run_times": {"this_property": ["Our DFT code, r²SCAN single point (10 atoms, 100 k-points): 6 s on 4 vCPUs (AMD EPYC).", "Our DFT code, HSE06 single point with band energies (10 atoms, 4×4×4 k-mesh, bands at 2 k-points): 12 s on 16 vCPUs (AMD EPYC).", "Our DFT code, r²SCAN single point with band energies (10 atoms, 200 k-points, bands at 4 k-points): 6 s on 4 vCPUs (AMD EPYC).", "Our DFT code, r²SCAN DFPT Γ-point phonons, permittivity and Born charges with their ground state (10 atoms, 100 k-points, further k-points of its own for the field's response): 12 s on 16 vCPUs (AMD EPYC).", "pydefect, finite-size charge corrections, 11 runs: 2 to 4 s each on 4 vCPUs (AMD EPYC), summing to 27 s.", "Its runs, timed or not, include those on the perfect crystal, and any on an element, but not those behind its hull of competing phases."]}}